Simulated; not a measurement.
{"material": "ZrO2 with Ce on 6.25% of the cation sites, as a (001) film at +3% biaxial strain", "series": ["Fluorite oxides with 2 Ce on cation sites, in a cell of 32 formula units, as a (001) film at +3% strain: the host changes", "ZrO2 with 2 X on cation sites, in a cell of 32 formula units, as a (001) film at +3% strain: the element X changes", "ZrO2 with 2 Ce on cation sites, in a cell of 32 formula units, as a (001) film: the strain changes"], "method": "Plane-wave PAW DFT in our DFT code, with static nuclei, in a neutral periodic cell of 32 formula units, Zr30Ce2O64. Structures were searched with the learned potential PET-MAD, which also proposed the steps, and relaxed on r²SCAN+rVV10's forces at the k-point (¼, ¼, ¼). Values in r²SCAN, PBEsol and LDA are each relaxed again in that functional, on its own lattice, and HSE06's are single points on the r²SCAN+rVV10 structures. Energies, gaps and charges are taken on four k-points that include Γ, after a search for lower electronic states, which also tries spin in the main method, and in the others if the gap is narrow. A gap is between the last filled and the first empty level there, a defect's included. The smooth cutoff is centred at 570 eV, or 510 eV in HSE06. The film is a bulk cell with no surfaces, whose plane is held at this strain from the same composition's stress-free polar phase (positive is tensile). It can stretch and shear out of that plane. The polar phase's long axis is a, its polar and spacer layers alternate along b, and its polar axis is c. Space groups are those of the pure oxides. The starting state was tested for a plateau by relaxing its atoms further, towards 0.001 eV/Å, and then its cell if they moved, and any fall of over 0.5 meV per formula unit was kept. The reversed states and any minimum on a route weren't tested so. The cations are in one fixed quasi-random arrangement. VASP 6.6.1 repeated the r²SCAN+rVV10 points at (¼, ¼, ¼) and 600 eV. Coordinations are Hoppe's effective ones, with their weighted bond lengths. The dopants' and vacancies' sites aren't searched again in the reversed state, so it can differ in energy. Uniform reversal is a climbing elastic band on which the rows of anions along c are held in step, as is the ions' net shift along a and b. The atoms are otherwise free. A barrier is its top over the starting state. That top wasn't tested for a second unstable direction, so a lower way may lie beside it. The polarisation is half the charge that a reversal moves along c, by Berry phases. Those phases, and the images' and the reversed state's energies, are at (¼, ¼, ¼). The steepest slope is the field along c at which the band's own path would run downhill throughout. Nothing is relaxed in a field, so it only estimates the intrinsic coercive field. Real films switch by nuclei and moving walls, at lower fields. The free path holds no atoms, and its barrier depends on the cell's size. It was searched with PET-MAD, on which its way between the saddles rests. The other methods have only the saddle that is highest in the main one.", "known_errors": ["The checks against measurements give mean differences, for r²SCAN+rVV10 unless another method is named. Our marks were set beforehand. A value's is in brackets, and changes between compositions or stresses have to be within 50% of their size, with 80% going the right way.", "The polarisation by the tetragonal route, against spontaneous ones inferred from Y-doped HfO2 films: 12% off on 3 values (mark 20%). This met our marks.", "That polarisation, against √3 times the remanent one of (111) HfO2 films with Ce, Y or Zr: 2.1 times as large on 5 values (mark 20%); the changes are 46% off; 2 of 2 go the right way. This missed our marks. A remanent value counts only the part of a film that is polar and switches.", "The steepest slope of a uniform reversal's energy against its polarisation, on the route where it's least, against the coercive fields along c of (111) HfO2 films with Ce, Y or Zr: 7.7 times as large on 5 values (mark 50%). This missed our marks. Films switch by nuclei and moving walls.", "Barriers have no measured values. Other dopants weren't checked, nor the effects of vacancies or strain.", "VASP's r²SCAN+rVV10 differs by 4% on 22 barriers (of 74 meV per formula unit on average).", "In undoped crystals, on 24 barriers (of 106 meV per formula unit on average), the differences from the RPA are 5% for r²SCAN+rVV10, 7% for r²SCAN, 5% for PBEsol, 9% for LDA and 12% for HSE06.", "The free path is searched twice, the second time harder, and the lower sound one is kept. ", "Our DFT code warns that the Berry phases' mesh is coarse, but 2×2×4 k-points changed 15 polarisations by 0.3% at most.", "Another quasi-random arrangement of the dopants changed 48 uniform barriers by 11% on average, and 37 meV per formula unit at most."], "doubts": ["Some of these results are doubtful; see the notes after them."], "starting_state": {"r²SCAN+rVV10": {"a_b_c_A": [5.447, 5.24, 5.026], "angles_deg": [89.7, 90.0, 90.0], "volume_per_cation_site_A3": 35.87, "by_element": {"Ce": {"coordination": 6.6, "bond_A": 2.289, "bader_charge_e": 2.42}, "Zr": {"coordination": 6.4, "bond_A": 2.157, "bader_charge_e": 2.69}, "O": {"coordination": 3.2, "bond_A": 2.164, "bader_charge_e": -1.34}}, "mean_anion_shifts_from_fluorite_A": {"tetragonal_along_a": 0.398, "polar_along_c": 0.233, "antipolar_along_c": 0.248}, "mean_stress_in_the_plane_GPa": 10.5}, "gap_eV": {"r²SCAN+rVV10": 2.24, "HSE06": 3.8}}, "uniform_reversal": {"by the tetragonal structure": {"motion": "The threefold oxygens go back through their fluorite sites, and the same layers end polar.", "barrier_meV_per_formula_unit": null, "polarisation_uC_per_cm2": {"r²SCAN+rVV10": 37.8, "r²SCAN": 33.9, "PBEsol": 38.9, "LDA": 43.7}, "reversed_state's_energy_meV_per_formula_unit": {"r²SCAN+rVV10": 2.7, "r²SCAN": 2.8, "PBEsol": 2.5, "LDA": 2.5}, "no_field": "The r²SCAN+rVV10 band left this route.", "r²SCAN+rVV10": {"tetragonal_minimum": "none, so the band may pass by other structures", "note": "A structure on the way lies below both polar states, so they're only metastable against it.", "anions'_mean_travel_against_the_cations_A": 0.467, "effective_charge_of_an_anion_over_that_travel_e": -1.81, "images": {"charge_switched_uC_per_cm2": [0.0, 4.5, 9.1, 13.7, 18.5, 23.5, 28.8, 33.8, 37.5, 37.5, 37.6, 37.7, 37.7, 37.7, 37.8, 37.9, 37.8, 37.8, 41.5, 46.7, 53.1, 58.8, 63.3, 67.8, 72.5, 75.6], "energy_meV_per_formula_unit": [0.0, 2.7, 6.4, 5.6, -0.8, -13.5, -32.0, -54.9, -56.4, -36.3, -16.9, 0.4, 11.2, 14.0, 8.8, -4.6, -25.6, -53.5, -59.6, -34.7, -13.9, -0.1, 7.8, 9.1, 5.3, 2.7], "largest_force_left_eV_per_A": 0.08}}, "top": {"r²SCAN+rVV10": {"a_b_c_A": [5.447, 5.24, 5.082], "angles_deg": [90.0, 83.8, 90.0], "volume_per_cation_site_A3": 36.06, "by_element": {"Ce": {"coordination": 7.0, "bond_A": 2.304, "bader_charge_e": 2.42}, "Zr": {"coordination": 5.8, "bond_A": 2.123, "bader_charge_e": 2.68}, "O": {"coordination": 2.9, "bond_A": 2.135, "bader_charge_e": -1.33}}, "mean_anion_shifts_from_fluorite_A": {"tetragonal_along_a": 0.372, "polar_along_c": 0.0, "antipolar_along_c": -0.006}, "mean_stress_in_the_plane_GPa": 6.7}, "gap_eV": {"r²SCAN+rVV10": 2.49, "HSE06": 3.98}}}, "with the layers changing roles": {"motion": "The spacer layers turn polar as the polar ones turn into spacers. Halfway is the Pbcn structure, or the tetragonal one where the antipolar shift vanishes.", "barrier_meV_per_formula_unit": {"r²SCAN+rVV10": 6.6, "r²SCAN": 2.3, "PBEsol": 5.5, "LDA": 12.4, "r²SCAN+rVV10 in VASP": 6.9}, "HSE06_along_the_band": {"about": "The r²SCAN+rVV10 top is image 4, where the start is 0. HSE06 was run on each inner image whose r²SCAN+rVV10 energy over the start is positive and exceeds 80% of HSE06's at that top, and its highest counts as its top. Its own path wasn't relaxed.", "energy_by_image_meV_per_formula_unit": {"1": -0.9, "2": -0.9, "3": -1.6, "4": -2.9, "5": -8.6, "20": -15.9, "21": -8.9, "22": -4.0, "23": -1.4, "24": -0.9, "25": -1.0}}, "polarisation_uC_per_cm2": {"r²SCAN+rVV10": 37.7, "r²SCAN": 33.8, "PBEsol": 38.8, "LDA": 43.6}, "steepest_slope_as_a_field_there_and_back_MV_per_cm": {"r²SCAN+rVV10": [27.7, 26.7], "r²SCAN": [27.8, 24.3], "PBEsol": [27.7, 25.9], "LDA": [26.5, 25.6]}, "reversed_state's_energy_meV_per_formula_unit": {"r²SCAN+rVV10": 0.0, "r²SCAN": 0.0, "PBEsol": 0.0, "LDA": 0.0}, "antipolar_shift_near_halfway_A": {"r²SCAN+rVV10": 0.29, "r²SCAN": 0.28, "PBEsol": 0.29, "LDA": 0.29}, "r²SCAN+rVV10": {"note": "A structure on the way lies below both polar states, so they're only metastable against it.", "anions'_mean_travel_against_the_cations_A": 0.466, "effective_charge_of_an_anion_over_that_travel_e": -1.81, "images": {"charge_switched_uC_per_cm2": [0.0, 2.0, 4.4, 6.9, 8.3, 11.6, 15.1, 18.7, 22.5, 26.0, 29.0, 32.4, 35.3, 38.0, 40.0, 43.8, 47.7, 50.7, 53.7, 56.7, 59.8, 62.9, 66.1, 68.7, 71.1, 73.2, 75.4], "energy_meV_per_formula_unit": [0.0, 1.2, 3.9, 6.2, 6.6, 4.3, -1.7, -9.5, -18.0, -28.0, -39.5, -53.3, -68.2, -82.0, -68.7, -50.2, -33.4, -22.7, -13.1, -5.2, 1.1, 5.0, 6.6, 6.2, 3.9, 1.3, 0.0], "largest_force_left_eV_per_A": 0.08}}, "top": {"r²SCAN+rVV10": {"a_b_c_A": [5.447, 5.24, 5.053], "angles_deg": [89.7, 92.2, 90.0], "volume_per_cation_site_A3": 36.03, "by_element": {"Ce": {"coordination": 6.6, "bond_A": 2.285, "bader_charge_e": 2.42}, "Zr": {"coordination": 6.2, "bond_A": 2.142, "bader_charge_e": 2.69}, "O": {"coordination": 3.1, "bond_A": 2.15, "bader_charge_e": -1.34}}, "mean_anion_shifts_from_fluorite_A": {"tetragonal_along_a": 0.407, "polar_along_c": 0.184, "antipolar_along_c": 0.24}, "mean_stress_in_the_plane_GPa": 8.5}, "gap_eV": {"r²SCAN+rVV10": 2.3, "HSE06": 3.85}}}, "across the cation planes": {"motion": "The threefold oxygens go on through a plane of cations, by the Pbcm structure. That moves charge the opposite way to the other two routes.", "barrier_meV_per_formula_unit": {"r²SCAN+rVV10": 144.2, "r²SCAN": 169.0, "PBEsol": 145.7, "LDA": 125.9, "HSE06": 194.8, "r²SCAN+rVV10 in VASP": 144.3}, "polarisation_uC_per_cm2": {"r²SCAN+rVV10": 74.5, "r²SCAN": 77.9, "PBEsol": 74.1, "LDA": 71.0}, "steepest_slope_as_a_field_there_and_back_MV_per_cm": {"r²SCAN+rVV10": [13.1, 13.0], "r²SCAN": [14.4, 14.4], "PBEsol": [13.5, 13.4], "LDA": [12.5, 12.4]}, "reversed_state's_energy_meV_per_formula_unit": {"r²SCAN+rVV10": -0.1, "r²SCAN": -0.1, "PBEsol": -0.2, "LDA": -0.1}, "r²SCAN+rVV10": {"anions'_mean_travel_against_the_cations_A": 0.791, "effective_charge_of_an_anion_over_that_travel_e": -2.11, "images": {"charge_switched_uC_per_cm2": [0.0, 8.9, 19.2, 34.1, 53.2, 74.5, 96.0, 115.1, 129.9, 140.3, 149.1], "energy_meV_per_formula_unit": [0.0, 7.8, 31.2, 73.9, 122.1, 144.1, 121.8, 73.6, 31.5, 7.7, -0.1], "largest_force_left_eV_per_A": 0.03}}, "top": {"r²SCAN+rVV10": {"a_b_c_A": [5.447, 5.24, 4.826], "volume_per_cation_site_A3": 34.44, "by_element": {"Ce": {"coordination": 6.9, "bond_A": 2.31, "bader_charge_e": 2.4}, "Zr": {"coordination": 6.5, "bond_A": 2.176, "bader_charge_e": 2.68}, "O": {"coordination": 3.2, "bond_A": 2.173, "bader_charge_e": -1.33}}, "mean_anion_shifts_from_fluorite_A": {"tetragonal_along_a": 0.376, "polar_along_c": 0.603, "antipolar_along_c": 0.603}, "mean_stress_in_the_plane_GPa": 13.3}, "gap_eV": {"r²SCAN+rVV10": 1.79, "HSE06": 3.34}}}}, "easiest_uniform_route": {"r²SCAN+rVV10": "with the layers changing roles", "r²SCAN": "with the layers changing roles", "PBEsol": "with the layers changing roles", "LDA": "with the layers changing roles", "r²SCAN+rVV10 in VASP": "with the layers changing roles"}, "lowest_free_path_found": {"search": "PET-MAD relaxed 14 paths, towards 3 reversed states. The one that was kept, by its r²SCAN+rVV10 top, began as the route with the layers changing roles, taken as a moving front. It has 2 high summits in PET-MAD, of which r²SCAN+rVV10 refined 2.", "barrier_meV_per_formula_unit": {"r²SCAN+rVV10": 6.2, "r²SCAN": 1.8, "PBEsol": 5.0, "LDA": 11.6, "r²SCAN+rVV10 in VASP": 6.5}, "note": "Its rows of oxygen are in step at its top, as at a saddle of uniform reversal, though a single atom can lead the motion there.", "PET-MAD": {"deepest_well_on_the_way_under_both_polar_states_meV_per_formula_unit": 89}, "r²SCAN+rVV10": {"barrier_eV_per_cell": 0.2, "rows_of_oxygen_at_the_top": {"under a fifth of the way": 0, "on their way": 0, "over four fifths of the way": 16}}, "top": {"r²SCAN+rVV10": {"a_b_c_A": [5.447, 5.24, 5.052], "angles_deg": [89.6, 92.2, 90.0], "volume_per_cation_site_A3": 36.03, "by_element": {"Ce": {"coordination": 6.6, "bond_A": 2.286, "bader_charge_e": 2.42}, "Zr": {"coordination": 6.2, "bond_A": 2.142, "bader_charge_e": 2.69}, "O": {"coordination": 3.1, "bond_A": 2.15, "bader_charge_e": -1.34}}, "mean_anion_shifts_from_fluorite_A": {"tetragonal_along_a": 0.406, "polar_along_c": -0.185, "antipolar_along_c": 0.24}, "mean_stress_in_the_plane_GPa": 8.6}, "gap_eV": {"r²SCAN+rVV10": 2.31, "HSE06": 3.86}}}, "changes": {"from": "ZrO2 with Ce on 6.25% of the cation sites, as a (001) film at 0% biaxial strain", "the barrier to uniform reversal with the layers changing roles, in meV per formula unit": "Not compared, as the two cases' bands pass by different structures halfway.", "the barrier to uniform reversal across the cation planes, in meV per formula unit": {"r²SCAN+rVV10": 12.2, "r²SCAN": 23.5, "PBEsol": 8.2, "LDA": -8.3, "HSE06": 28.3, "methods_agree_on_the_sign": "no"}, "the barrier on the lowest free path found, in meV per formula unit": {"r²SCAN+rVV10": -26.1, "r²SCAN": -29.9, "PBEsol": -26.1, "LDA": -16.0, "methods_agree_on_the_sign": "yes", "note": "The two paths differ in kind, as only one has its rows in step at its top."}, "the polarisation that reverses by the tetragonal structure, in μC/cm²": {"r²SCAN+rVV10": -13.1, "r²SCAN": -14.9, "PBEsol": -12.5, "LDA": -9.4, "methods_agree_on_the_sign": "yes"}, "the polarisation that reverses across the cation planes, in μC/cm²": {"r²SCAN+rVV10": 6.2, "r²SCAN": 8.1, "PBEsol": 5.7, "LDA": 2.5, "methods_agree_on_the_sign": "yes"}}, "r²SCAN+rVV10_structure_at_the_top_with_the_layers_changing_roles": {"cell_A": [[10.895, 0.0, 0.0], [0.0, 10.481, 0.0], [-0.387, 0.061, 10.098]], "fractional_positions": {"Ce": "0.0148 0.0055 0.0088; 0.2400 0.5012 0.2545", "Zr": "0.0118 0.0096 0.4972; 0.9812 0.2585 0.2658; 0.9811 0.2464 0.7531; 0.0101 0.5095 0.9959; 0.0166 0.5116 0.5056; 0.9829 0.7405 0.2516; 0.9872 0.7520 0.7551; 0.2416 0.9925 0.2649; 0.2342 0.0059 0.7491; 0.2680 0.2336 0.9984; 0.2620 0.2396 0.4997; 0.2344 0.4937 0.7630; 0.2640 0.7396 0.9978; 0.2701 0.7428 0.5085; 0.5189 0.0107 0.0022; 0.5141 0.0125 0.4973; 0.4845 0.2543 0.2573; 0.4841 0.2465 0.7521; 0.5123 0.5089 0.9967; 0.5179 0.5160 0.5020; 0.4857 0.7491 0.2512; 0.4879 0.7572 0.7615; 0.7383 0.9973 0.2572; 0.7339 0.0043 0.7503; 0.7652 0.2413 0.0032; 0.7600 0.2425 0.4983; 0.7328 0.5059 0.2524; 0.7339 0.4949 0.7577; 0.7623 0.7374 0.9958; 0.7679 0.7416 0.5016", "O": "0.1684 0.1190 0.1229; 0.1044 0.1357 0.3706; 0.1453 0.1340 0.6198; 0.1139 0.1457 0.8702; 0.0617 0.4009 0.1664; 0.1607 0.3909 0.4242; 0.0644 0.4032 0.6774; 0.1748 0.4015 0.9303; 0.1364 0.6428 0.1177; 0.1067 0.6414 0.3781; 0.1631 0.6224 0.6212; 0.1054 0.6325 0.8681; 0.0758 0.8962 0.1873; 0.1785 0.9040 0.4335; 0.0672 0.9042 0.6686; 0.1756 0.8922 0.9094; 0.4139 0.1221 0.1208; 0.3580 0.1187 0.3729; 0.3960 0.1165 0.6220; 0.3595 0.1066 0.8729; 0.3201 0.3370 0.1667; 0.4154 0.3616 0.4158; 0.3150 0.3450 0.6695; 0.4216 0.3510 0.9148; 0.3977 0.6171 0.1221; 0.3659 0.6228 0.3805; 0.4143 0.6305 0.6239; 0.3565 0.6120 0.8734; 0.3191 0.8449 0.1679; 0.4214 0.8617 0.4114; 0.3207 0.8505 0.6750; 0.4271 0.8477 0.9278; 0.6600 0.1243 0.1211; 0.6064 0.1400 0.3731; 0.6453 0.1364 0.6233; 0.6062 0.1395 0.8743; 0.5651 0.4052 0.1676; 0.6684 0.4002 0.4162; 0.5651 0.4013 0.6697; 0.6706 0.3994 0.9230; 0.6446 0.6362 0.1232; 0.6097 0.6438 0.3750; 0.6623 0.6240 0.6206; 0.6073 0.6363 0.8727; 0.5723 0.9015 0.1722; 0.6755 0.9027 0.4235; 0.5682 0.9052 0.6673; 0.6736 0.8970 0.9140; 0.9039 0.1324 0.1286; 0.8545 0.1153 0.3756; 0.8957 0.1156 0.6233; 0.8523 0.1150 0.8726; 0.8133 0.3522 0.1720; 0.9174 0.3543 0.4258; 0.8152 0.3468 0.6679; 0.9209 0.3503 0.9165; 0.8911 0.6128 0.1222; 0.8574 0.6125 0.3737; 0.9103 0.6273 0.6199; 0.8552 0.6070 0.8719; 0.8235 0.8520 0.1620; 0.9228 0.8523 0.4150; 0.8180 0.8500 0.6704; 0.9212 0.8365 0.9197"}}, "notes_on_the_results": {"doubts": ["The structure found as the top of the route by the tetragonal structure lies no higher than an end of its path in HSE06 (-0.6 meV per formula unit), so it's no top there, and isn't given as a barrier.", "In r²SCAN+rVV10 the band by the tetragonal structure falls into another phase, and has its top between two forms of that, so its top (13.9 meV per formula unit) isn't counted as this route's barrier, and nor are the other methods'.", "In r²SCAN+rVV10 the band with the layers changing roles passes through a structure 82 meV per formula unit below both polar states. The barrier that is given counts from the start, and the climb out of that structure is larger.", "On the route with the layers changing roles none of HSE06's inner points lies above the start, so it's given no barrier.", "In PET-MAD the free path passes through a structure 89 meV per formula unit below both polar states. The barrier that is given counts from the start, and the climb out of that structure is larger.", "The structure found as the free path's top lies no higher than an end of its path in HSE06 (-3.1 meV per formula unit), so it's no top there, and isn't given as a barrier."]}, "run_times": ["tighter r²SCAN+rVV10 relaxations of the phases in our DFT code, 5 runs (96 atoms): 47 to 159 s each on 8 vCPUs (AMD EPYC, Intel Xeon).", "one route's r²SCAN+rVV10 relaxations and elastic bands in our DFT code, with starts and steps from PET-MAD, 3 runs (96 atoms): 621 to 6,177 s each on 8 vCPUs (AMD EPYC, Intel Xeon).", "a search for paths with PET-MAD, and its r²SCAN+rVV10 saddles in our DFT code, 2 runs (96 atoms): 1,884 to 2,075 s each on 16 vCPUs (Intel Xeon).", "r²SCAN+rVV10 single points in our DFT code, with a search for lower electronic states and Bader charges (96 atoms): 4,718 s on 8 vCPUs (Intel Xeon).", "the phases, bands and saddle relaxed again in r²SCAN, in our DFT code, with steps from PET-MAD (96 atoms): 6,387 s on 8 vCPUs (Intel Xeon).", "tighter r²SCAN relaxations of the phases in our DFT code (96 atoms): 205 s on 8 vCPUs (Intel Xeon).", "r²SCAN single points in our DFT code, with a search for lower electronic states (96 atoms): 1,604 s on 8 vCPUs (Intel Xeon).", "the phases, bands and saddle relaxed again in PBEsol, in our DFT code, with steps from PET-MAD (96 atoms): 2,177 s on 8 vCPUs (AMD EPYC).", "tighter PBEsol relaxations of the phases in our DFT code (96 atoms): 207 s on 8 vCPUs (AMD EPYC).", "PBEsol single points in our DFT code, with a search for lower electronic states (96 atoms): 352 s on 8 vCPUs (AMD EPYC).", "the phases, bands and saddle relaxed again in LDA, in our DFT code, with steps from PET-MAD (96 atoms): 3,966 s on 8 vCPUs (Intel Xeon).", "tighter LDA relaxations of the phases in our DFT code (96 atoms): 571 s on 8 vCPUs (Intel Xeon).", "LDA single points in our DFT code, with a search for lower electronic states (96 atoms): 771 s on 8 vCPUs (Intel Xeon).", "HSE06 single points in our DFT code, with a search for lower electronic states, 2 runs (96 atoms): 83 to 107 s each on one H100.", "r²SCAN+rVV10 single points in our DFT code, with a search for lower electronic states and Berry phases (96 atoms): 9,965 s on 8 vCPUs (Intel Xeon).", "r²SCAN single points in our DFT code, with a search for lower electronic states and Berry phases (96 atoms): 4,178 s on 8 vCPUs (AMD EPYC 9755).", "PBEsol single points in our DFT code, with a search for lower electronic states and Berry phases (96 atoms): 2,010 s on 8 vCPUs (AMD EPYC).", "LDA single points in our DFT code, with a search for lower electronic states and Berry phases (96 atoms): 2,248 s on 8 vCPUs (AMD EPYC 9755)."]}